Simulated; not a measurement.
{"what": "The least recoil energy that knocks O off a surface, as in sputtering and in the ion step of plasma atomic layer etching", "surface": "bare bixbyite Y₂O₃(111)", "kick": "It's given to the O atom, 25° from the outward normal, towards one azimuth that was drawn at random from those with no atom straight ahead.", "series": "Other records change the material, its ending, the modifier, its coverage, the kicked atoms or the angle.", "method": "Born–Oppenheimer molecular dynamics in plane-wave PAW DFT, with r²SCAN in VASP, a cutoff of 400 eV and no dipole correction. It has Γ alone, Gaussian smearing of 0.08 eV, whose free energy it follows, and the PAW files O and Y_sv.", "search": "The kicked atoms are given one common velocity, and the rest start still, at 0 K. Velocity Verlet moves them on VASP's forces, with no thermostat and a time step that keeps each move under about 0.1 Å. As bonds stretch, the electrons are solved again from spin-polarised starts, and a lower state is taken. A trial near the threshold then goes back to about where that state became the lower. The energy that it still gains is added to the outward motion of the kicked atoms and their ligands. A trial ends once the leading atom has turned back, or has come clear, with whatever it carries, by 2.5 Å more than the covalent radii's sum and at least 4 Å, or by 0.8 Å less once it's over the whole slab and pulled by under 0.2 eV/Å. One that does neither in 1.6 ps or 700 steps, or that nears the slab's next image, counts as not leaving. One that is clear counts as leaving if it has energy to spare. That is its kinetic energy along the normal, less the binding that remains and the numerical drift of the total energy, of which a hot molecule, or one with atoms that weren't kicked, is charged only its rise's share. The binding comes from the slab and the fragment calculated apart, each neutral and as it stands. Kicks are tried until one that takes it off and one that doesn't lie within 6%. That assumes that a stronger kick never does less, which can fail where the atom runs into others or can take them with it. Where that seemed likely, a weaker kick was tried too.", "limits": "This is one site and one direction, and counts only the first flight. What leaves is taken to be neutral, and the electrons stay in their lowest state that was found. Their total spin is free to change, which a real flight may be too quick for, and would then cost more. There are no vibrations, which would spread the threshold, and no spin–orbit coupling, which would lower it for a heavy open-shell atom. It isn't the ion energy at which sputtering begins, since an ion passes on only part of its energy, and that has to be turned outwards.", "check_against_measurements": "Three thresholds in r²SCAN were checked against electron-beam damage. A threshold's largest part is the energy to free an atom, which was checked by 24 elements' cohesive energies, without zero-point or spin–orbit terms. In r²SCAN those are a mean of 0.36 eV (6%) off, and the differences between elements 0.51 eV (25%), of which 94% have the right sign. The three thresholds meet the marks that were set beforehand, and those differences miss theirs, of 20%. Neither check has a surface of this sort, so it's unchecked.", "slab": "Y₄₈O₇₂, over 194 Å². The slab was cut from the bulk crystal, with 3 trilayers, of which the lowest is held. Its back is bare and relaxed. Its lattice is r²SCAN+rVV10's, from our DFT code. Its free atoms were relaxed in r²SCAN in VASP, to a largest force of 0.04 eV/Å.", "threshold_in_r²SCAN": {"eV": 12.2, "between_eV": [11.78, 12.43], "found": "where the spare energy vanishes, by interpolation", "the_O_leaves_just_above_it_as": "O", "ratio_to_the_frozen_removal_energy": 1.28, "note": "After a kick of 11.78 eV, O comes clear, but too slowly along the normal to get away. It then still has 2.1 eV of sideways motion, and wasn't followed further, so it might bounce off, and a kick under this threshold remove it in the end."}, "the_kicked_atoms": {"about": "In r²SCAN, before the kick. Bonds are judged by distance, up to 1.25 times the covalent radii's sum, but none is counted between a compound's cations, and only one for an H on a non-metal. Bader's charges scatter by about 0.1 e between like atoms.", "kicked_mass_Da": 16.0, "depth_of_the_O_under_the_highest_atom_Å": 0.0, "bonds_to_the_rest_Å": {"O–Y": [2.19, 2.2, 2.21]}, "Bader_charges_e": {"the_kicked_O": -1.43, "mean_of_the_atoms_that_hold_it": {"Y": 2.18}}, "the_slab's_gap_on_these_k_points_eV": 3.63}, "frozen_removal_energy": {"about": "The energy to take the kicked atoms far away with every atom frozen, theirs and the slab's, as single points on the r²SCAN structure. The slab and the free atoms are each neutral, and each the lowest that a few starting spins led to. The other methods start from r²SCAN's electronic states, and only rVV10 has long-range dispersion. Nothing relaxes, so it's more than a desorption energy.", "eV": {"r²SCAN": 9.56, "r²SCAN+rVV10": 9.62, "PBEsol": 9.88, "RPBE": 9.03, "HSE06": 9.27}, "the_methods": "agree that it costs energy", "spread_eV": 0.84, "spread_%_of_r²SCAN's": 8.8, "moments_in_r²SCAN_μB": {"free O": 2, "the slab that is left": 0.0}}, "trials_in_r²SCAN": [{"kick_eV": 11.78, "outcome": "O comes clear, but would fall back", "after_fs": 81, "steps_calculated": 70, "highest_rise_Å": 4.16, "kinetic_energy_along_the_normal_eV": 0.58, "binding_that_remains_eV": 0.93, "spare_eV": -0.37, "gained_by_changes_of_spin_state_eV": 0.01, "drift_of_the_total_energy_%_of_the_kick": 0.2}, {"kick_eV": 12.43, "outcome": "O leaves", "after_fs": 70, "steps_calculated": 67, "highest_rise_Å": 4.25, "kinetic_energy_along_the_normal_eV": 1.18, "binding_that_remains_eV": 0.92, "spare_eV": 0.21, "gained_by_changes_of_spin_state_eV": 0.01, "drift_of_the_total_energy_%_of_the_kick": 0.4}, {"kick_eV": 13.11, "outcome": "O leaves", "after_fs": 63, "steps_calculated": 67, "highest_rise_Å": 4.28, "kinetic_energy_along_the_normal_eV": 1.76, "binding_that_remains_eV": 0.92, "spare_eV": 0.8, "gained_by_changes_of_spin_state_eV": 0.05, "drift_of_the_total_energy_%_of_the_kick": 0.4}, {"kick_eV": 15.1, "outcome": "O leaves", "after_fs": 52, "steps_calculated": 62, "highest_rise_Å": 4.3, "kinetic_energy_along_the_normal_eV": 3.51, "binding_that_remains_eV": 0.91, "spare_eV": 2.54, "gained_by_changes_of_spin_state_eV": 0.04, "drift_of_the_total_energy_%_of_the_kick": 0.4}], "the_slowest_flight_that_left": {"about": "In r²SCAN, after the kick of 12.43 eV. The rise, the kinetic energy and the pull are along the normal, for the centre of mass of the kicked atoms with any ligands that hung on them, less any that have broken away. Their moment is that within the PAW spheres, which hold only part of it.", "columns": ["fs", "rise_Å", "kinetic_energy_eV", "the_cell's_potential_energy_eV", "pull_back_eV_per_Å", "moment_μB"], "rows": [[5.22, 0.57, 9.11, 1.26, 3.51, 0.0], [10.07, 1.05, 7.1, 3.34, 4.62, 0.0], [15.52, 1.51, 4.99, 5.35, 3.99, 0.42], [22.82, 2.02, 3.42, 6.71, 2.31, 0.75], [30.88, 2.5, 2.53, 7.47, 1.35, 0.93], [40.75, 3.01, 1.93, 7.92, 0.99, 1.0], [52.48, 3.54, 1.51, 8.25, 0.6, 1.08], [64.73, 4.04, 1.26, 8.51, 0.42, 1.13]], "hardest_pull_eV_per_Å": 4.71, "at_a_rise_of_Å": 1.2, "as_O_comes_clear": {"angle_from_the_normal_deg": 54, "kinetic_energy_of_its_sideways_motion_eV": 2.23, "kinetic_energy_of_the_slab_eV": 0.5, "largest_move_of_an_atom_of_the_slab_Å": 0.34}}, "least_energy_of_a_particle_that_could_give_the_kick": {"about": "By the kinematics of one elastic head-on collision, from the r²SCAN threshold. They hold only for one direct hit from behind the atom, as by an electron that has crossed a thin foil, and aren't thresholds for a plasma's ions.", "an_ion_eV": {"He": 19.0, "Ne": 12.4, "Ar": 14.9, "Kr": 22.6, "Xe": 31.5}, "an_electron_keV": 82.3}, "tests_of_the_method": {"The frozen removal energy in r²SCAN on a shifted 2×2 mesh": {"eV": 9.6, "difference_eV": 0.04, "difference_%": 0.4}}, "structure": {"about": "In Å, with atoms counted from 0.", "cell": [[14.966, 0.0, 0.0], [-7.483, 12.961, 0.0], [0.0, 0.0, 22.0]], "symbols": ["O", "O", "O", "O", "O", "O", "O", "O", "O", "O", "O", "O", "Y", "Y", "Y", "Y", "Y", "Y", "Y", "Y", "Y", "Y", "Y", "Y", "Y", "Y", "Y", "Y", "O", "O", "O", "O", "O", "O", "O", "O", "O", "O", "O", "O", "O", "O", "O", "O", "O", "O", "O", "O", "O", "O", "O", "O", "Y", "Y", "Y", "Y", "Y", "Y", "Y", "Y", "Y", "Y", "Y", "Y", "Y", "Y", "Y", "Y", "O", "O", "O", "O", "O", "O", "O", "O", "O", "O", "O", "O", "O", "O", "O", "O", "O", "O", "O", "O", "O", "O", "O", "O", "Y", "Y", "Y", "Y", "Y", "Y", "Y", "Y", "Y", "Y", "Y", "Y", "Y", "Y", "Y", "Y", "O", "O", "O", "O", "O", "O", "O", "O", "O", "O", "O", "O"], "positions": [[1.81, 9.658, 2.001], [-0.028, 6.558, 2.0], [-1.793, 9.699, 2.0], [3.585, 6.307, 2.317], [-3.818, 6.697, 2.316], [0.222, 12.912, 2.317], [2.027, 3.454, 2.459], [9.456, 9.473, 2.458], [10.955, 0.029, 2.457], [7.666, 6.412, 2.45], [9.199, 3.11, 2.449], [5.573, 3.434, 2.451], [3.394, 8.45, 2.894], [7.278, 2.026, 2.811], [-1.866, 5.791, 2.893], [5.596, 5.64, 2.811], [9.565, 5.29, 2.811], [-1.538, 11.675, 2.894], [7.582, 8.562, 3.041], [-0.003, 8.638, 2.75], [3.754, 2.286, 3.041], [11.103, 2.109, 3.04], [-3.504, 8.785, 3.039], [0.318, 2.337, 3.259], [1.874, 11.597, 3.039], [-5.621, 11.512, 3.259], [5.294, 12.068, 3.259], [1.62, 5.534, 3.039], [7.161, 10.858, 3.368], [13.301, 1.325, 3.368], [1.976, 0.774, 3.368], [5.379, 0.816, 3.641], [5.496, 7.889, 3.642], [11.563, 4.25, 3.64], [-3.515, 11.072, 3.805], [3.86, 10.464, 3.806], [-0.355, 4.382, 3.806], [-1.696, 7.598, 4.076], [-0.058, 10.624, 4.076], [1.743, 7.694, 4.076], [9.205, 5.402, 4.982], [7.555, 2.283, 4.982], [5.68, 5.271, 4.982], [10.995, 1.901, 5.219], [3.628, 2.483, 5.219], [7.816, 8.572, 5.22], [2.033, 12.133, 5.368], [2.005, 5.128, 5.368], [-4.048, 8.655, 5.368], [0.29, 2.111, 5.441], [-5.803, 11.648, 5.441], [5.503, 12.157, 5.441], [11.012, 4.162, 5.814], [7.169, 10.668, 5.843], [5.578, 1.338, 5.815], [13.134, 1.413, 5.843], [2.136, 0.875, 5.843], [5.85, 7.456, 5.815], [-0.001, 4.318, 6.032], [7.48, 4.319, 6.026], [3.738, 10.801, 6.032], [-3.746, 10.798, 6.032], [3.949, 4.475, 6.235], [0.305, 10.927, 6.207], [9.38, 7.298, 6.235], [1.824, 7.228, 6.207], [-2.139, 7.761, 6.206], [9.11, 1.183, 6.235], [-0.294, 6.528, 6.617], [-1.686, 9.946, 6.617], [1.97, 9.443, 6.617], [5.44, 9.464, 6.689], [-2.011, 3.513, 6.689], [-3.439, 12.941, 6.688], [3.96, 6.739, 6.828], [11.336, 6.156, 6.827], [7.143, 0.06, 6.828], [5.756, 3.234, 7.074], [7.403, 6.354, 7.074], [9.281, 3.368, 7.073], [1.692, 1.044, 7.973], [7.538, 10.968, 7.973], [13.211, 0.944, 7.973], [-3.971, 10.529, 8.257], [3.617, 11.131, 8.258], [0.344, 4.258, 8.258], [9.579, 7.82, 8.407], [9.463, 0.75, 8.407], [3.398, 4.386, 8.407], [0.315, 10.74, 8.702], [1.658, 7.312, 8.703], [-1.983, 7.864, 8.703], [-3.983, 12.813, 9.023], [-0.324, 6.303, 8.803], [5.602, 9.999, 9.023], [-1.866, 10.084, 8.802], [2.18, 9.529, 8.802], [-1.628, 3.105, 9.023], [7.379, 0.074, 9.008], [7.48, 12.959, 9.303], [11.206, 6.353, 9.008], [3.855, 6.528, 9.008], [11.564, 0.189, 9.164], [7.682, 6.608, 9.246], [1.861, 2.847, 9.164], [9.362, 2.999, 9.245], [5.396, 3.349, 9.246], [9.015, 9.92, 9.164], [7.294, 2.223, 9.613], [5.758, 5.527, 9.613], [9.388, 5.205, 9.612], [-2.036, 5.184, 9.605], [-1.978, 12.127, 9.605], [4.005, 8.606, 9.605], [11.372, 2.33, 9.75], [3.811, 1.942, 9.75], [7.256, 8.684, 9.75], [5.668, 11.942, 10.061], [0.021, 2.076, 10.06], [-5.698, 11.899, 10.061]], "held_atoms": [0, 1, 2, 3, 4, 5, 6, 7, 8, 9, 10, 11, 12, 13, 14, 15, 16, 17, 18, 19, 20, 21, 22, 23, 24, 25, 26, 27, 28, 29, 30, 31, 32, 33, 34, 35, 36, 37, 38, 39], "kicked_atoms": [117], "direction_of_the_kick": [-0.385, 0.175, 0.906], "moves_of_over_0.2_Å_by_the_end_of_the_trial_at_12.43_eV": {"O 82": [-0.08, -0.14, 0.17], "Y 102": [-0.15, 0.05, 0.29], "O 117": [-3.22, 1.54, 4.25]}}, "run_times": ["r²SCAN relaxation in VASP (120 atoms): 1,706 s on 32 vCPUs (AMD EPYC).", "single point in VASP (r²SCAN), 8 runs (119 to 120 atoms): 182 to 4,976 s each on 32 vCPUs (AMD EPYC, Intel Xeon).", "single points of a free atom or molecule in VASP, in several spin states (r²SCAN) (1 atoms): 37 s on 16 vCPUs (AMD EPYC).", "a leg of a r²SCAN trajectory in VASP, 21 runs (120 atoms): 2,018 to 6,126 s each on 32 vCPUs (AMD EPYC, Intel Xeon).", "single points in VASP (r²SCAN, r²SCAN+rVV10, PBEsol, RPBE), 2 runs (119 to 120 atoms): 375 to 989 s each on 32 vCPUs (AMD EPYC, Intel Xeon).", "single points of a free atom or molecule in VASP, in several spin states (r²SCAN, r²SCAN+rVV10, PBEsol, RPBE) (1 atoms): 45 s on 16 vCPUs (AMD EPYC).", "r²SCAN single point in VASP, with Bader's charges by critic2 (120 atoms): 306 s on 32 vCPUs (Intel Xeon).", "single points in VASP (r²SCAN, HSE06), 2 runs (119 to 120 atoms): 1,606 to 5,250 s each on 32 vCPUs (AMD EPYC, Intel Xeon).", "single points of a free atom or molecule in VASP, in several spin states (r²SCAN, HSE06) (1 atoms): 55 s on 16 vCPUs (AMD EPYC)."]}